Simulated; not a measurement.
{"formula": "W2Ru5SiB2", "space_group": "P4/mbm", "property": "Mössbauer parameters", "of": {"nucleus": "99Ru"}, "method": {"name": "r²SCAN", "program": "dft", "known_error": "In our tests its isomer shifts missed 11 measured ones by 0.06 mm/s on average, of a range of 1.9."}, "notes": ["The parameters are for atoms at rest. Velocities are for the γ ray of 89.4 keV. The coupling is eQVzz, for the excited level's tabulated quadrupole moment Q of +231 mb (Stone, IAEA, INDC(NDS)-0833, 2021). A site's number counts its element's sites in the structure's order.", "The isomer shift is against Ru metal, from the density at the nucleus by a straight line that is fitted to the measured shifts of 11 sites. Four of those are complex ions, which we calculated in salts of our own choice. We haven't compared this nucleus's calculated couplings with measured ones.", "Spin–orbit coupling is left out, which can move the gradients at and beside W. In our tests it moved some heavy elements' by next to nothing, and Bi's in Bi₂Se₃ by over half."], "values": {"sites": {"Ru1": {"isomer_shift_mm_per_s": -0.1, "quadrupole_coupling_mm_per_s": 0.32, "Vzz_1e21_V_per_m2": 4.16, "asymmetry": 0.33, "Vzz_axis": "along c"}, "Ru2": {"isomer_shift_mm_per_s": -0.23, "quadrupole_coupling_mm_per_s": 0.24, "Vzz_1e21_V_per_m2": 3.13, "asymmetry": 0.42, "Vzz_axis": "at right angles to c"}}, "mean_isomer_shift_mm_per_s": -0.2}, "structure": {"cell": {"a": 9.207, "c": 2.861}, "sites": [["W", "4g", 0.1789, 0.6789, 0], ["Ru", "2c", 0, 0.5, 0.5], ["Ru", "8j", 0.0637, 0.2099, 0.5], ["Si", "2a", 0, 0, 0], ["B", "4g", 0.374, 0.874, 0]], "relaxed_in": "r²SCAN", "starting_structure": "a calculated one from the Alexandria database"}, "ground_state": {"method": "r²SCAN", "program": "dft", "energy_above_hull_meV_per_atom": 0, "magnetic_order": "none"}, "notes_on_the_results": {"notes": ["By Löwdin's projections, Ru1's d orbitals hold 7.22 electrons, and dxy + dx²−y² − (dxz + dyz)/2 − dz² is +0.07, with z along the axis of Vzz; Ru2's d orbitals hold 7.33 electrons, and dxy + dx²−y² − (dxz + dyz)/2 − dz² is +0.06, with z along the axis of Vzz. These counts move charge from anions to cations, so they compare only between sites with like neighbours, and to about 0.03 electron. A positive imbalance makes Vzz more positive, but uneven p orbitals, which aren't counted, often outweigh it."]}, "run_times": {"this_property": ["r²SCAN single point with electric field gradients, 2 runs (20 atoms): 10 s (352 k-points) and 13 s (750 k-points) on 16 vCPUs (AMD EPYC).", "r²SCAN single point (20 atoms, 352 k-points): 19 s on 16 vCPUs (AMD EPYC).", "Together these used 11 vCPU-minutes."]}}